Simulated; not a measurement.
{"formula": "Y5Br8", "space_group": "C2/m", "property": "relaxed structure and formation energy", "method": {"name": "r²SCAN+rVV10", "program": "dft"}, "notes": ["DFT took every step of the relaxation. No distortion of lower symmetry was looked for, except any that an order of spins or orbitals brings, so the crystal may be unstable against one.", "The hull is built from a list of measured and predicted phases of these elements, in the same method. Most of those were relaxed by a learned potential and then loosely by DFT, which in a few left the potential's cell as it was.", "In our tests the cohesive energies of 22 transition metals missed by 0.4 eV per atom on average, and a compound carries its elements' errors in proportion.", "The states at the Fermi level are averaged over about 0.1 eV.", "A label such as Y1 counts that element's sites, in the structure's order.", "The formation energy is relative to hcp Y (ferromagnetic in r²SCAN+rVV10, unlike the real metal; the moments lower that metal by about 40 meV per Y atom) and solid Br₂.", "Our list of phases has no other structure of this formula, so none was compared."], "caution": "Some of these results are doubtful; see the notes after them.", "structure": {"cell": {"a": 20.41, "b": 3.901, "c": 14.767, "beta": 136.01}, "sites": [["Y", "2a", 0, 0, 0], ["Y", "4i", 0.125, 0, 0.6338], ["Y", "4i", 0.4871, 0, 0.6518], ["Br", "4i", 0.0353, 0, 0.2247], ["Br", "4i", 0.2974, 0, 0.4173], ["Br", "4i", 0.318, 0, 0.1708], ["Br", "4i", 0.3584, 0, 0.8846]], "relaxed_in": "r²SCAN+rVV10", "before_relaxation": {"source": "a guess, made by putting other elements into another crystal's structure, and relaxing or resizing it with learned potentials", "space_group": "C2/m", "cell": {"a": 20.69, "b": 3.913, "c": 14.488, "beta": 132.91}, "sites": [["Y", "2a", 0, 0, 0], ["Y", "4i", 0.1091, 0, 0.618], ["Y", "4i", 0.483, 0, 0.6544], ["Br", "4i", 0.0648, 0, 0.2476], ["Br", "4i", 0.3066, 0, 0.421], ["Br", "4i", 0.3328, 0, 0.1865], ["Br", "4i", 0.3762, 0, 0.9283]]}}, "values": {"formation_energy_eV_per_atom": -1.751, "energy_above_hull_meV_per_atom": 54, "cohesive_energy_eV_per_atom": 4.33, "band_gap_eV": 0.0, "states_at_fermi_level_per_eV_per_atom": 0.26, "unenhanced_sommerfeld_coefficient_mJ_per_K2_per_mol_of_atoms": 0.62, "density_g_per_cm3": 4.41, "volume_Å3_per_atom": 31.41, "magnetic_order": "none", "dimensions_of_bonding": 3, "is_polar": false, "nearest_neighbours_Å": {"Y–Br": 2.77}, "neighbours": {"Y1": "6 Br (4 at 2.82 and 2 at 2.84 Å) [YBr₆ octahedron]", "Y2": "5 Br (2 at 2.93, 2 at 2.94 and 1 at 3.32 Å) and 5 Y (1 at 3.56, 2 at 3.59 and 2 at 3.60 Å)", "Y3": "4 Br (2 at 2.77 and 2 at 2.92 Å) and 4 Y (2 at 3.59 and 2 at 3.60 Å)", "Br1, Br2 and Br3": "3 Y at 2.77 to 2.94 Å", "Br4": "3 Y (2 at 2.82 and 1 at 3.32 Å, the nearest two 87° apart)"}, "lowest_mixture_of_other_formulas": [{"formula": "Y2Br3", "space_group": "C2/m", "share_of_atoms": 0.769, "formation_energy_eV_per_atom": -1.764, "structure_is_from": "the Materials Project"}, {"formula": "YBr2", "space_group": "P6_3/mmc", "share_of_atoms": 0.231, "formation_energy_eV_per_atom": -1.941, "structure_is_by_analogy": true}], "energy_above_that_mixture_meV_per_atom": 54, "lower_form_from_a_second_start": {"space_group": "C2/m", "cell": {"a": 21.776, "b": 3.834, "c": 13.519, "beta": 134.87}, "sites": [["Y", "2a", 0, 0, 0], ["Y", "4i", 0.1057, 0, 0.6269], ["Y", "4i", 0.4926, 0, 0.6904], ["Br", "4i", 0.1026, 0, 0.2868], ["Br", "4i", 0.3161, 0, 0.4147], ["Br", "4i", 0.3275, 0, 0.159], ["Br", "4i", 0.3945, 0, 0.9832]]}}, "notes_on_the_results": {"notes": ["The crystal's relaxation moved far from the starting structure.", "Through its 6 Br, Y1 shares edges with 2 Y, and corners with 8 Y (Y–Br–Y 134 to 135°). Through its 5 Br, Y2 shares edges with 2 Y, and corners with 6 Y (Y–Br–Y 78 to 134°). Through its 4 Br, Y3 shares corners with 8 Y (Y–Br–Y 78 to 135°).", "The crystal's strongest bonds, judged by their lengths, formed layers before its relaxation, and now form a three-dimensional network. A bond that joins them, Y–Br, has shortened from 4.11 to 3.32 Å.", "Started from a learned potential's guess instead, DFT relaxes the crystal into another form, with space group C2/m and 30.77 Å³ per atom, which is 5 meV per atom lower, and which the energy above the hull doesn't count. That form is ferromagnetic, with moments of up to 0.06 μB within atomic spheres.", "Neighbours in that form: Y1 has 6 Br (2 at 2.79 and 4 at 2.88 Å) [YBr₆ octahedron, angles 84 to 96°]. Y2 has 4 Br at 2.87 Å and 5 Y (1 at 3.27, 2 at 3.67 and 2 at 3.70 Å). Y3 has 5 Br at 2.87 to 3.19 Å and 4 Y (2 at 3.67 and 2 at 3.70 Å). Br1 has 3 Y (1 at 2.79 and 2 at 2.99 Å). Br2 and Br3 have 3 Y at 2.87 to 2.91 Å. Br4 has 3 Y (2 at 2.88 and 1 at 3.19 Å).", "In that form the strongest bonds, judged by their lengths, form layers, and the shortest contact between those is Br–Br at 3.62 Å.", "The other values and the later notes are of the crystal, and not of that form.", "No lower state came from starting with parallel spins."], "on_the_method": {"known_error": "On compounds with a large volume per atom in our tests, it missed measured formation enthalpies by 0.06 eV per atom and volumes by 1.7% on average. Its competing phases and elements may have used any of our builds. Put on one zero, their energies agreed within 0.13 meV per atom in nine of ten, but about one magnetic run in fifty ended in another state."}}, "run_times": {"relaxation_and_ground_state": ["The learned potential PET-MAD, first guess at the structure, which DFT may not use (13 atoms): 14 s on 4 vCPUs (AMD EPYC).", "r²SCAN+rVV10 single point, 2 runs (13 atoms, 24 k-points, spin-polarised): 61 to 70 s each on 4 vCPUs (Intel Xeon).", "r²SCAN+rVV10 single point, 15 runs: from 4 s (13 atoms, 81 k-points, light settings) to 64 s (26 atoms, 48 k-points, spin-polarised, light settings) on 16 vCPUs, summing to 6.1 min.", "r²SCAN+rVV10 relaxation, 9 runs (13 atoms): from 18 s (96 k-points, 2 steps) to 2.2 min (120 k-points, spin-polarised, 8 steps) on 16 vCPUs, summing to 9.2 min.", "r²SCAN+rVV10 single point with band energies (13 atoms, 120 k-points, bands at 177 k-points): 22 s on 16 vCPUs (Intel Xeon).", "Together these used 4.3 vCPU-hours."]}}